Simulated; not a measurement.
{"film": "Mo", "face": "Mo(110)", "precursor": "MoCl5", "co_reactants": ["H2O"], "about": "A calculated cycle of thermal atomic layer deposition (ALD), in growth on one face of the film itself, so it says nothing of nucleation on another material. Its values are calculated, and use a measurement only where they say so. The precursor and the process may never have been tried, and volatility wasn't calculated. * marks an adsorbed species, (g) a gas and (s) a solid. Formulas show which atoms are joined, and no multiple bonds.", "caveat": "In rev-vdW-DF2's tests of this slab with Cl, CO and an adatom, a finer k-mesh than the energies' moved an energy of adsorption by up to 0.03 eV (1.5%), a wider cell (where the site was the same) by 0.02 eV (0.8%), and more held layers by 0.02 eV (0.9%), where the percentages are of those energies' mean size.", "series": ["Thermal ALD on Mo(110) with H2O, in which the metal's precursor changes", "Thermal ALD on Mo(110) from MoCl5, in which the co-reactant changes", "Thermal ALD from MoCl5 and H2O, in which the film or its face changes"], "conditions": "MoCl5 at 10 Pa for 2 s, then H2O at 100 Pa for 10 s, each followed by 5 s in vacuum.", "method": {"slab": "The slab was cut from the crystal at rev-vdW-DF2's lattice (a = 3.149 Å), and is 6.7 Å thick, with its lowest 50% of atoms held.", "dft": "Plane-wave PAW DFT in our DFT code. Each adsorbed fragment and each step was calculated alone on a slab about 11 to 14 Å wide. Learned potentials proposed poses and paths, and rev-vdW-DF2 gave the structures and the adsorbates' harmonic vibrations. r²SCAN+rVV10, optB88-vdW and RPBE are single points on those. optB88-vdW is close kin to rev-vdW-DF2, so their agreement shows little. RPBE has no dispersion, and can leave a molecule unbound on those structures, which acts as a false barrier to its landing, so its kinetics means little for bulky precursors.", "network": "The steps were listed by rule: the loss of each ligand, the scissions of small fragments, chosen transfers of H and of ligands, and the ways to volatile products. A step outside that list may be faster. A metal complex or silane that any of our cycles doses is taken only in the pose in which it lands, even where a step makes it on the face. Some have a form that is lower by 0.2 to about 2 eV, so such a step can be far too slow.", "rates": "Harmonic transition-state theory, on the adsorbates' own modes less a saddle's lowest, with those under 50 cm⁻¹ raised to that, and ideal gases with their full entropy. There's no tunnelling, and equivalent paths count once. Diffusion and a molecule's landing in its adsorbed state are assumed to have no barrier. An atom joins or leaves a solid, with no barrier, as a bare adatom. On a flat face a lone one usually lies well above the solid, so the last ligand may leave more easily at a real step or island. A metal atom can also do so with one of the face's O, as at a kink, and in a further run with one halogen. Either can give etching, which may or may not be real. Where DFT's layers of a compound film's own elements, or of Al or Zn, gather into islands, atoms also pass straight between those and the solids, which can speed etching as well as growth, though a step's values are a lone adatom's. Other atoms first have to leave theirs.", "simulation": "Our own mean-field rate equations, with 15 sites a nm² and nothing fitted to measurements, ran from the clean face for up to 100 cycles. Residues can go on building up for thousands, so even a growth that isn't marked as still changing may later fall, or stop. By-products never return, one with a metal, Si or B but no C or H leaves no faster than its vapour pressure in that functional allows (where it isn't also a reactant, and the calculated solids and 100 Pa of O2 can make it up; RPBE's is often many powers of ten above the others', and can give false etching), and the face keeps its structure. In a cycle, residues stay on top and block the face, and a solid that their chemical potentials favour is only noted. The precursor was also run by itself, on the steps that all its cycles on this face share, and once more with its metal's carbides, nitrides, oxides and phosphides free to grow and one atomic layer of the film within reach. Any carbon of its own can also become graphite, with no barrier, in a third such run, and in no other. In those three its own O, and its N except on a nitride, are crowded as its other fragments are. No other solid has a surface of its own, so the model can miss the growth of an oxide that ends a real window. The cycles ended sooner only where they repeated exactly, or were very slow to integrate. Any others are marked as still changing if their deposit varied by over 5% plus 0.005 atoms a nm² in the last 30, unless they swing. A swing's mean can depend on the time steps. Bare foreign adatoms that are under 1e-20 a site name no solid, unless the face also holds islands of them, or bare carbon chains.", "crowding": "A fragment's binding weakens as in DFT's layers of it, or of one with the same two or more atoms other than H, and steeply beyond the densest, which a small cell can make too sharp for a large ligand. Any other, and NH3, is raised by the layer's spreading pressure times its van der Waals footprint, and if it's volatile by at most its binding. Any attraction in DFT's layers is left out, unless single atoms gather into islands. A gas with a calculated vapour pressure counts as volatile above 1e-4 Pa, a sharp switch that can itself start or stop the growth. Only this cycle's own layers lend their curves, so another cycle on this face may crowd the same fragment differently. A molecule that may lie on top of the layer takes almost no room, so one that evaporates slowly can pile up past a layer. A metal complex's saddle is raised as its reactants are, and any other by the mean of its two sides. There are no hydrogen bonds between unlike species, so NH3 and H2O are hindered too much. In 5678 of our rev-vdW-DF2 calculations of a fragment or a saddle in a layer of another, made after this rule was chosen, the mean rise was 0.52 eV, and 0.80 eV by this rule, whose mean error was 0.50 eV (77% of the rises' mean size). 40% of those layers were of O, CO, Cl or F, and 75% on pure metals. A full layer can jam, since a step's products need their whole size in it, which can give a false lack of growth. Growth can be very sensitive to those sizes: making one residue 7% smaller cut one cycle's a hundredfold, and giving fragments that differ only in H their own sizes, in place of one, moved some onsets by over 200 K, in several functionals alike. The model also assumes that H crowds only H, that bare metal atoms crowd only each other, that a co-reactant's own O, N, halogen, Si, B, Al or Zn species crowd only each other (but for O beside a halide or oxide precursor), and that all the rest crowd each other. In DFT's layers those groups do crowd each other. The assumption stands in for a real layer's defects and for reactions on top of it, so the groups' amounts can add up to more than a real face holds. One further run has a single group."}, "checks_against_measurements": ["This model missed our pass mark against published processes (70% of each outcome right, and temperatures within 50 K, better than guessing their median and 75% in order). So did an earlier version, whose cases guided its changes. It ran at its own doses, on flat faces, and is fitted to no case, but wasn't built blind to any. Growth counted, self-limited or not, at any temperature that the paper tried, unless one foreign solid stayed favoured. The figures are rev-vdW-DF2's. Its new cases are too few for a pass. Of 6 processes that grew the metal, it grew it in 3, but all of those are just old cases with one more dose. In 6 that grew an oxide or a nitride, it grew no metal, but nothing else either. For 7 precursors, its temperatures of decomposition were a mean 219 K from the published ones (42% of the absolute temperature; +162 K with its sign), or 120 K (23%; +40 K) if their carbon can become graphite, against 85 K for guessing their median. Many of the published ones are only upper bounds, and one is disputed. On the old cases, which are no test of the changes, it grew the metal in 19 of the 24 that did (RPBE in 4, and rev-vdW-DF2 in 2 if every adsorbate crowds every other), and wrongly in 3 of the 11 that didn't. It was off by 78 K (16%; +58 K) in 18 lowest reported temperatures of growth, against 47 K for guessing, and by 267 K (50%; +255 K) in 8 of decomposition, or 126 K (24%; +37 K) with graphite, against 86 K. Temperatures outside 50 to 650 °C count as those ends, and without graphite 9 of the 15 precursors didn't decompose below 650 °C. Most of the processes that grew the metal burn the ligands of Ru, Rh or Ir, and none confirms the model's growth from a chloride, or of a silicide or an aluminide.", "Against the tabulated enthalpies of 26 whole reactions of 12 precursors (halides, carbonyls and RuO₄), for each molecule of precursor, the mean absolute error was 1.57 eV (47% of the mean size) in rev-vdW-DF2, 1.59 (47%) in r²SCAN+rVV10, 1.94 (57%) in optB88-vdW and 1.76 (52%) in RPBE. Every one was too far uphill in every method, so the methods' spread doesn't show this error. VASP repeated three of them in all but RPBE, and was a further 0.05 to 0.36 eV uphill (2% to 13% of the error). In rev-vdW-DF2, 93 differences between them of over 0.3 eV (5.1 on average) were 15% off, and 95% had the right sign. So rev-vdW-DF2 missed our pass mark (0.5 eV and 15%). For 3 that burn two precursors' ligands, the mean absolute error was 5.53 eV (8.9% of the mean size) in rev-vdW-DF2, 4.46 (7.1%) in r²SCAN+rVV10, 5.67 (9.1%) in optB88-vdW and 4.88 (7.8%) in RPBE. So rev-vdW-DF2 missed our pass mark (the same).", "Against 15 barriers of small molecules on Ru, Rh, Ir and NiAl, derived from measurements (three are those of functionals that match molecular beams, one of them RPBE), the mean absolute error was 0.41 eV (46% of the mean size) in rev-vdW-DF2, 0.50 (55%) in r²SCAN+rVV10, 0.35 (39%) in optB88-vdW and 0.16 (18%) in RPBE. On average rev-vdW-DF2 put the 7 from the gas 0.56 eV (77%) too low, the 5 splittings on the surface 0.29 eV (31%) too low and the 3 recombinations 0.28 eV (22%) too high. In rev-vdW-DF2, 29 differences between them of over 0.2 eV (0.87 on average) were 58% off, and 86% had the right sign. So rev-vdW-DF2 missed our pass mark (0.2 eV and 25%, with differences under 50% off and 85% right in sign). RPBE met it. Trends between faces are barely tested. No measured case had a halogen, a precursor or a large ligand, or was on Mo or a silicide.", "Against 9 binding energies of H, O and small molecules on Ru, Rh and Ir, derived from measurements, the mean absolute error was 0.33 eV (29% of the mean size) in rev-vdW-DF2, 0.49 (43%) in r²SCAN+rVV10, 0.33 (29%) in optB88-vdW and 0.29 (25%) in RPBE. In rev-vdW-DF2, all of them were too strong. RPBE's error is mostly that of NH₃ and two alkanes, which it binds too weakly or not at all. In rev-vdW-DF2, 7 differences between them of over 0.2 eV (0.61 on average) were 25% off, and 100% had the right sign. So rev-vdW-DF2 missed our pass mark (0.2 eV and 25%, with differences under 50% off and 85% right in sign). Trends between faces are barely tested. No measured case had a halogen, a precursor or a large ligand, or was on Mo or a compound."], "this_network": {"fragments": 23, "steps": {"with a saddle": 23, "with no saddle on their lowest proposed path": 3, "with an estimated top": 2, "dropped, since a fragment of theirs falls apart by itself": 2, "left out for want of a value": 1}, "layers": 4, "left_out": ["MoCl* + H* → Mo* + HCl*"]}, "how_steps_are_given": "Each functional's list is the reaction energy and the barrier (electronic, in eV), and log10 of the rate constant per second at 200, 300 and 400 °C. All are for the bare face, and count from reactants that lie apart, so crowding changes them. A rate is the constant times each reactant's coverage, and a landing's is for one site at its dose's pressure. The bonds and the prefactor are rev-vdW-DF2's, and the prefactor goes with the electronic barrier at 300 °C. The lists of fastest steps rank only scissions, chosen transfers and desorption, and not additions or most other reverse steps, which may be faster.", "cycle": {"simulation": "rev-vdW-DF2's at 400 °C", "outcome": "no growth of Mo, with solid MoCl2 favoured", "route": "A closed route for one unit of film, which doesn't run at any useful rate. It's pieced together from the commonest steps in any of that simulation's cycles, with a preference for taking up a co-reactant and for ordinary by-products.", "net": {"reaction": "MoCl5(g) + 5/2 H2O(g) → Mo(s) + 5/4 O2(g) + 5 HCl(g)", "electronic energy, and free energy at 200, 300 and 400 °C with each gas at 1 bar, in eV": {"rev-vdW-DF2": [6.73, 4.63, 4.29, 3.95], "r²SCAN+rVV10": [6.98, 4.89, 4.55, 4.2], "optB88-vdW": [6.99, 4.89, 4.55, 4.21], "RPBE": [6.39, 4.29, 3.95, 3.61]}, "agreement": "The functionals agree on the sign at 300 °C, where they differ by up to 0.60 eV, or 14% of its mean size.", "by_other_methods": {"about": "Enthalpy at 298 K, partly from measurement. The gases and the solid's free atoms are in each method, in Gaussians, with rev-vdW-DF2's vibrations. The atoms condense by their elements' measured enthalpies of sublimation (CRC Handbook, 2000), and a compound forms from its elements in rev-vdW-DF2. It has no spin–orbit coupling, whose lowering of a heavy atom would put deposition further downhill. No rate or simulation uses it. Against the tabulated enthalpies of 12 reductions of gaseous halides and oxides by H₂, the mean absolute error was 0.46 eV (20% of the mean size) in ωB97M-V, 0.55 (23%) in ωB97M(2) and 0.35 (15%) in CCSD(T). So ωB97M-V missed our pass mark (0.5 eV and 15%). On the 26 reactions by which the slabs' methods were checked, the mean absolute error was 0.72 eV (21% of the mean size) in ωB97M-V, 0.85 (25%) in ωB97M(2) and 0.32 (9.4%) in CCSD(T). On the 3 that burn ligands, the mean absolute error was 1.68 eV (2.7% of the mean size) in ωB97M-V, 1.68 (2.7%) in ωB97M(2) and 0.32 (2.1%) in CCSD(T) (on the 1 that gave a value). No scored case had Rh or Ir.", "enthalpy_at_25_°C_eV": {"CCSD(T)": 5.29, "ωB97M-V": 5.07, "ωB97M(2)": 5.49}}}, "doses": [{"dose": "MoCl5", "sum": "MoCl5(g) → Mo(s) + 5 Cl*", "steps": [{"step": "MoCl5(g) → MoCl5*", "rev-vdW-DF2": [-6.33, 0.0, 3.7, 3.6, 3.6], "r²SCAN+rVV10": [-6.95, 0.0, 3.7, 3.6, 3.6], "optB88-vdW": [-6.17, 0.0, 3.7, 3.6, 3.6], "RPBE": [-4.09, 0.0, 3.7, 3.6, 3.6]}, {"step": "MoCl5* → MoCl2* + 3 Cl*, with no saddle by assumption", "note": "Many starts of MoCl5* fell apart as they relaxed on the learned potential PET-MAD, so the simulation lets it split and rejoin with no saddle, beside any path that has one. DFT didn't test that.", "reaction_energy_eV": {"rev-vdW-DF2": -2.35, "r²SCAN+rVV10": -2.27, "optB88-vdW": -2.41, "RPBE": -2.51}}, {"step": "MoCl2* → MoCl* + Cl*", "rev-vdW-DF2": [0.04, 0.38, 8.8, 9.5, 10.0], "r²SCAN+rVV10": [-0.01, 0.35, 9.1, 9.8, 10.2], "optB88-vdW": [0.06, 0.4, 8.6, 9.3, 9.9], "RPBE": [0.11, 0.49, 7.7, 8.6, 9.2], "bonds_at_the_saddle": "Mo–Cl 2.88 Å", "log10_prefactor": 12.8}, {"step": "MoCl* → Mo* + Cl*", "rev-vdW-DF2": [-0.3, 0.09, 11.7, 11.9, 12.0], "r²SCAN+rVV10": [-0.32, 0.08, 11.8, 12.0, 12.1], "optB88-vdW": [-0.28, 0.09, 11.7, 11.9, 12.0], "RPBE": [-0.19, 0.14, 11.2, 11.5, 11.6], "bonds_at_the_saddle": "Mo–Cl 2.72 Å", "log10_prefactor": 12.7}, {"step": "Mo* → Mo(s)", "reaction_energy_eV": {"rev-vdW-DF2": -1.12, "r²SCAN+rVV10": -1.18, "optB88-vdW": -1.03, "RPBE": -0.99}}]}, {"dose": "H2O", "sum": "5/2 H2O(g) + 5 Cl* → 5/4 O2(g) + 5 HCl(g)", "steps": [{"step": "H2O(g) → H2O*", "times": "5/2", "rev-vdW-DF2": [-0.68, 0.0, 5.3, 5.2, 5.2], "r²SCAN+rVV10": [-0.79, 0.0, 5.3, 5.2, 5.2], "optB88-vdW": [-0.69, 0.0, 5.3, 5.2, 5.2], "RPBE": [-0.29, 0.0, 5.3, 5.2, 5.2]}, {"step": "O2* → O2(g)", "times": "5/4", "rev-vdW-DF2": [1.65, 1.65, -1.2, 1.7, 3.7], "r²SCAN+rVV10": [1.42, 1.42, 1.2, 3.7, 5.4], "optB88-vdW": [1.7, 1.7, -1.8, 1.2, 3.3], "RPBE": [1.24, 1.24, 3.1, 5.3, 6.8], "log10_prefactor": 16.2}, {"step": "H2O* + O* → 2 OH*", "times": "5/2", "rev-vdW-DF2": [-0.32, 0.23, 10.3, 10.5, 10.6], "r²SCAN+rVV10": [-0.41, 0.2, 10.6, 10.8, 10.9], "optB88-vdW": [-0.34, 0.25, 10.1, 10.3, 10.5], "RPBE": [-0.06, 0.45, 7.9, 8.5, 9.0], "bonds_at_the_saddle": "O–H 1.19 Å, H–O 1.23 Å", "log10_prefactor": 12.5}, {"step": "Cl* + OH* → HCl* + O*", "times": "5", "note": "Its lowest proposed path had no saddle. Any further barrier is the height of a pose on that path over the lowest one.", "rev-vdW-DF2": [1.37, 1.37, 1.0, 3.4, 5.0], "r²SCAN+rVV10": [1.51, 1.51, -0.5, 2.2, 4.0], "optB88-vdW": [1.35, 1.35, 1.2, 3.6, 5.2], "RPBE": [1.16, 1.16, 2.9, 4.9, 6.3], "log10_prefactor": 15.4}, {"step": "HCl* → HCl(g)", "times": "5", "rev-vdW-DF2": [0.36, 0.36, 10.5, 11.1, 11.4], "r²SCAN+rVV10": [0.43, 0.43, 9.8, 10.4, 10.9], "optB88-vdW": [0.37, 0.37, 10.4, 11.0, 11.3], "RPBE": [-0.06, 0.0, 13.0, 13.1, 13.1], "log10_prefactor": 14.2}, {"step": "2 O* → O2*, with no saddle by assumption", "times": "5/4", "note": "Many starts of O2* fell apart as they relaxed on the learned potential PET-MAD, so the simulation lets it split and rejoin with no saddle, beside any path that has one. DFT didn't test that.", "reaction_energy_eV": {"rev-vdW-DF2": 6.85, "r²SCAN+rVV10": 7.38, "optB88-vdW": 6.89, "RPBE": 6.29}}]}]}, "competing_reactions": {"fastest_steps_of_each_reactant_and_ligand": {"MoCl5*": [{"step": "MoCl5* → MoCl2* + 3 Cl*, with no saddle by assumption", "values": "as above"}, {"step": "MoCl5* → MoCl4* + Cl*", "note": "Its top isn't a converged saddle, but is held where a learned potential's was. In DFT further bonds parted beyond its top.", "rev-vdW-DF2": [-1.35, 0.0, 12.5, 12.5, 12.4], "r²SCAN+rVV10": [-1.32, 0.11, 11.2, 11.4, 11.5], "optB88-vdW": [-1.41, 0.0, 13.0, 12.9, 12.8], "RPBE": [-1.34, 0.0, 13.0, 13.0, 12.9], "log10_prefactor": 12.5}, {"step": "MoCl5* → MoCl5(g)", "rev-vdW-DF2": [6.33, 6.33, -48.5, -36.9, -28.8], "r²SCAN+rVV10": [6.95, 6.95, -55.1, -42.4, -33.4], "optB88-vdW": [6.17, 6.17, -46.8, -35.5, -27.6], "RPBE": [4.09, 4.09, -24.6, -17.2, -12.0], "log10_prefactor": 18.7}], "H2O*": [{"step": "H2O* + O* → 2 OH*", "values": "as above"}, {"step": "H2O* → OH* + H*", "rev-vdW-DF2": [-1.43, 0.37, 9.9, 10.3, 10.5], "r²SCAN+rVV10": [-1.58, 0.37, 9.9, 10.3, 10.5], "optB88-vdW": [-1.45, 0.4, 9.5, 10.0, 10.3], "RPBE": [-1.17, 0.54, 8.1, 8.8, 9.3], "bonds_at_the_saddle": "O–H 1.19 Å", "log10_prefactor": 13.5}, {"step": "H2O* → H2O(g)", "rev-vdW-DF2": [0.68, 0.68, 8.4, 9.4, 10.2], "r²SCAN+rVV10": [0.79, 0.79, 7.2, 8.5, 9.3], "optB88-vdW": [0.69, 0.69, 8.3, 9.4, 10.1], "RPBE": [0.29, 0.29, 12.5, 12.9, 13.1], "log10_prefactor": 15.4}]}, "the_precursor_alone": {"about": "One dose and purge of the precursor on the clean face at 400 °C, in rev-vdW-DF2's simulation.", "gases_given_off_less_taken_up_per_nm2": {"MoCl5(g)": -460, "MoCl4(g)": 460, "Cl2(g)": 230, "Cl(g)": 0.0086}, "left_on_each_nm2": {"Cl*": 11}, "doubt": "For its gases to leave at 400 °C, the model's crowding has to weaken their binding: MoCl4's by at least 3.1 eV and Cl2's by at least 3.7 eV. On a real face they may stay, or react in another way.", "one_of_its_routes": "MoCl5(g) → MoCl4(g) + 1/2 Cl2(g)", "steps": [{"step": "MoCl5(g) → MoCl5*", "values": "as above"}, {"step": "MoCl5* → MoCl4* + Cl*", "values": "as above"}, {"step": "MoCl4* → MoCl4(g)", "rev-vdW-DF2": [5.74, 5.74, -42.1, -31.6, -24.3], "r²SCAN+rVV10": [5.91, 5.91, -43.9, -33.1, -25.5], "optB88-vdW": [5.64, 5.64, -41.0, -30.7, -23.5], "RPBE": [3.59, 3.59, -19.2, -12.7, -8.2], "log10_prefactor": 18.9}, {"step": "2 Cl* → Cl2(g)", "times": "1/2", "note": "No minimum was found for Cl2*, whose pieces stand for it.", "rev-vdW-DF2": [6.01, 6.01, -47.2, -36.2, -28.5], "r²SCAN+rVV10": [6.52, 6.52, -52.7, -40.7, -32.3], "optB88-vdW": [6.01, 6.01, -47.2, -36.2, -28.5], "RPBE": [5.07, 5.07, -37.2, -28.0, -21.5], "log10_prefactor": 16.6}]}, "by_thermodynamics": {"about": "Each reactant's most favourable overall reaction by itself or with the film, whatever its rate, among the calculated solids and this network's gases, by rev-vdW-DF2's free energy at 300 °C.", "MoCl5": {"reaction": "3/2 Mo(s) + MoCl5(g) → 5/2 MoCl2(s)", "electronic energy, and free energy at 200, 300 and 400 °C with each gas at 1 bar, in eV": {"rev-vdW-DF2": [-3.11, -1.89, -1.65, -1.41], "r²SCAN+rVV10": [-3.41, -2.19, -1.95, -1.71], "optB88-vdW": [-3.35, -2.12, -1.88, -1.64], "RPBE": [-1.74, -0.52, -0.28, -0.04]}, "agreement": "The functionals agree on the sign at 300 °C, where they differ by up to 1.67 eV, or 116% of its mean size."}, "H2O": {"reaction": "1/2 Mo(s) + H2O(g) → 1/2 MoO2(s) + H2(g)", "electronic energy, and free energy at 200, 300 and 400 °C with each gas at 1 bar, in eV": {"rev-vdW-DF2": [-0.71, -0.67, -0.63, -0.59], "r²SCAN+rVV10": [-0.76, -0.72, -0.67, -0.63], "optB88-vdW": [-0.9, -0.86, -0.81, -0.77], "RPBE": [-0.23, -0.19, -0.15, -0.11]}, "agreement": "The functionals agree on the sign at 300 °C, where they differ by up to 0.66 eV, or 117% of its mean size."}}, "decomposition_in_the_gas": {"method": "Single points in Gaussian bases in our DFT code, on PBE0-D3(BJ) structures, for the single steps that a search with the learned potential OrbMol-v2 found likeliest. Saddles have transition-state theory's rates, and bonds that break without one a ceiling, from rejoining at every collision. The rates are for 10 Pa of the vapour in 100 Pa of N2, and are forward ones alone, so less is lost where the products rejoin. Surfaces, chains and routes of several steps aren't counted, and can be far faster. Against 5 measured rates of silanes' and aluminium alkyls' eliminations at high pressure, the rates were off by a mean factor of 18.1 in ωB97M-V, 19.8 in PBE0-D3(BJ) and 86.0 in r²SCAN-D4. As free-energy barriers, in ωB97M-V, 8 differences between them of over 0.2 eV (0.68 on average) were 29% off, and 100% had the right sign. So ωB97M-V missed our pass mark (tenfold, with differences under 50% off and 85% right in sign). No transition metal's rate was checked, nor the slowing at low pressure. These rates aren't in the simulation.", "MoCl5": {"fastest_at_400_°C": "MoCl5 → MoCl4 + Cl", "log10 of a ceiling on the calculated channels' forward rate per second at 200, 300 and 400 °C": {"ωB97M-V": [-2.2, 0.4, 2.0], "PBE0-D3(BJ)": [-3.7, -0.8, 1.1], "r²SCAN-D4": [-5.9, -2.4, -0.1], "ωB97M(2)": [-4.0, -1.0, 0.9], "CCSD(T)": [-3.0, -0.3, 1.5]}}, "H2O": {"fastest_at_400_°C": "H2O → OH + H", "log10 of a ceiling on the calculated channels' forward rate per second at 200, 300 and 400 °C": {"ωB97M-V": [-45.4, -36.0, -29.4], "PBE0-D3(BJ)": [-44.1, -35.0, -28.5], "r²SCAN-D4": [-44.1, -34.9, -28.5], "ωB97M(2)": [-45.7, -36.3, -29.6], "CCSD(T)": [-45.7, -36.3, -29.6]}}}}, "simulated_growth": {"about": "Simulated every 25 °C. Growth is the metal's atoms a nm² in the last cycle, and counts from 0.15. It's unlimited, as in chemical vapour deposition, if it's over 30 or if a dose of the precursor by itself still deposits over a quarter as much after 200 to 1,900 s of it, on the shared steps, which lack any traps or routes that this cycle's add. That deposit may then still be changing, by tenfold or more. What one reactant deposits otherwise is named at about that share, and etching is a net loss of the metal. Such rates assume an endless supply of gas. Self-limited growth needn't be saturated, since the cycle may clear the residues that stop a reactant by itself. A window is where growth is self-limited, the metal's share of the deposit is within 9 at.% of the film's, the precursor doesn't go on depositing with its residues, and no foreign solid is named. One is named only if it's favoured at the end of every dose (in unlimited growth, of the precursor's), among the elements and the incomplete set of compounds, nearly all binary, that were calculated. The face also has to hold over one atom a nm² of each of its foreign elements, even if only in whole ligands, so a solid may be favoured within a window too. Of several, the one that gains most for each of its atoms is named, though another may be more stable. All four functionals put every checked deposition from a halide, a carbonyl or RuO4 too far uphill, by about half of its enthalpy's mean size, so a lack of growth, or etching, may be false even where they agree.", "doubt": "MoCl4 leaves as fast as its vapour pressure in the model allows at 50 °C in optB88-vdW. That rate is an upper bound, and the pressure can be several powers of ten off, so any etching, onset or end of growth there is unsure. Up to 400 °C the film is etched as MoCl4 in only some functionals (375 °C in RPBE), so that may be their error. Up to 400 °C the film is etched as MoO2Cl2 in only some functionals (400 °C in RPBE), so that may be their error. Near or below the simulated amounts of O*, DFT's layers rebuild the face or react, so their saturation is unsure, and a real face may go on reacting.", "rev-vdW-DF2": {"outcomes": {"50 to 175 °C": "no growth of Mo, with solid MoCl2 favoured", "200 to 350 °C": "no growth of Mo, with solid MoO2 favoured", "375 to 400 °C": "no growth of Mo, with solid MoCl2 favoured", "425 to 650 °C": "no growth of Mo, with solid MoO2 favoured"}, "°C": [100, 150, 200, 250, 300, 350, 400], "Mo in a cycle": [0, 0, 0, 0, 0, 0, 0], "Mo from the precursor alone": [0, 0, 0, 0, 0, 0, 0], "at_400_°C_where_the_cycles_give_no_growth": {"left_on_each_nm2": {"O*": 13, "Cl*": 1.2}}}, "r²SCAN+rVV10": {"outcomes": {"50 to 200 °C": "no growth of Mo, with solid MoCl2 favoured", "225 to 650 °C": "no growth of Mo, with solid MoO2 favoured"}, "°C": [100, 150, 200, 250, 300, 350, 400], "Mo in a cycle": [0, 0, 0, 0, 0, 0, 0], "Mo from the precursor alone": [0, 0, 0, 0, 0, 0, 0], "at_400_°C_where_the_cycles_give_no_growth": {"left_on_each_nm2": {"O*": 14}}}, "optB88-vdW": {"outcomes": {"50 to 175 °C": "no growth of Mo, with solid MoCl2 favoured", "200 to 650 °C": "no growth of Mo, with solid MoO2 favoured"}, "°C": [100, 150, 200, 250, 300, 350, 400], "Mo in a cycle": [0, 0, 0, 0, 0, 0, 0], "Mo from the precursor alone": [0, 0, 0, 0, 0, 0, 0], "at_400_°C_where_the_cycles_give_no_growth": {"left_on_each_nm2": {"O*": 14}}}, "RPBE": {"outcomes": {"50 to 350 °C": "no growth of Mo, with solid MoCl2 favoured", "375 to 400 °C": "etching", "425 °C": "no growth of Mo", "450 to 650 °C": "no growth of Mo, with solid Mo4O11 favoured"}, "°C": [100, 150, 200, 250, 300, 350, 400], "Mo in a cycle": [0, 0, 0, 0, 0, -0.011, -1.8], "Mo from the precursor alone": [0, 0, 0, 0, 0, 0, -0.21], "at_350_°C_where_the_cycles_give_no_growth": {"left_on_each_nm2": {"Cl*": 7.8, "O*": 1.1}}}, "rev-vdW-DF2, if every adsorbate crowds every other": {"50 to 275 °C": "no growth of Mo, with solid MoCl2 favoured", "300 to 650 °C": "no growth of Mo, with solid MoO2 favoured"}, "rev-vdW-DF2, if a metal atom can join or leave the film with one halogen, as at a kink": {"50 to 175 °C": "no growth of Mo, with solid MoCl2 favoured", "200 to 350 °C": "no growth of Mo, with solid MoO2 favoured", "375 to 400 °C": "no growth of Mo, with solid MoCl2 favoured", "425 to 650 °C": "no growth of Mo, with solid MoO2 favoured"}}, "one_simulated_cycle": {"about": "Cycle 9 of rev-vdW-DF2's simulation at 400 °C, on each nm². Only the largest amounts are given.", "doses": [{"dose": "MoCl5", "gases_given_off_less_taken_up": {"MoCl5(g)": -320, "MoCl4(g)": 310, "Cl2(g)": 160, "MoOCl4(g)": 12, "Cl(g)": 0.0069}, "left_after_its_purge": {"Cl*": 10, "O*": 0.35}}, {"dose": "H2O", "gases_given_off_less_taken_up": {"H2O(g)": -12, "HCl(g)": 9.1, "H2(g)": 7.8, "Cl2(g)": 0.048}, "left_after_its_purge": {"O*": 13, "Cl*": 1.2}}]}, "simulated_window_up_to_400_°C": {"rev-vdW-DF2": "none", "r²SCAN+rVV10": "none", "optB88-vdW": "none", "RPBE": "none", "agreement": "No functional has one.", "rev-vdW-DF2, if every adsorbate crowds every other": "none", "rev-vdW-DF2, if the steps whose tops weren't found have no barrier": "none", "rev-vdW-DF2, if a metal atom can join or leave the film with one halogen, as at a kink": "none"}}